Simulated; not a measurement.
{"formula": "ThOSe", "space_group": "P4/nmm", "property": "infrared spectrum", "method": {"name": "r²SCAN, from the harmonic vibrations at Γ and the Born charges", "program": "dft", "known_error": "In our tests of r²SCAN on 200 measured infrared and Raman lines of 41 crystals, half of the frequencies were within 1.6% and nine in ten within 7%, soft ones worst, but no intensity was compared with a measurement."}, "notes": ["By symmetry, the optical modes are 2A1g + B1g + 3Eg, seen in Raman spectra alone; and 2A2u + 2Eu, seen in infrared spectra alone.", "Only a few kinds of bond are examined in naming a mode's motion, so it may also stretch others.", "The lines are at their harmonic, transverse frequencies. Stability away from Γ wasn't calculated. Intensities are areas, averaged over directions and for a mole of the formula as it's written. A relative one has the largest as 100, and is null where symmetry forbids the line. Brackets give the direction of the field that is absorbed. Only the main shares of the kinetic energy are given.", "The values leave out spin–orbit coupling.", "The remaining notes are on the crystal's structure and ground state.", "The gap in r²SCAN is typically 20 to 30% too narrow, by our tests.", "With spin–orbit coupling a gap in r²SCAN is usually too narrow, so it needn't be nearer the real one than the gap without."], "values": {"infrared_active_lines": 4, "strongest_line_cm-1": 279, "its_intensity_km_per_mol": 1267, "total_intensity_km_per_mol": 2753, "highest_polar_longitudinal_frequency_cm-1": 560, "lines": [{"frequency_cm-1": 89, "symmetry": "Eg", "relative_intensity": null, "raman_active": true, "kinetic_energy": "Th 91%"}, {"frequency_cm-1": 125, "symmetry": "Eu (⊥ c)", "relative_intensity": 33, "raman_active": false, "kinetic_energy": "Se 75%, Th 25%"}, {"frequency_cm-1": 139, "symmetry": "A2u (∥ c)", "relative_intensity": 19, "raman_active": false, "kinetic_energy": "Se 72%, Th 27%"}, {"frequency_cm-1": 149, "symmetry": "A1g", "relative_intensity": null, "raman_active": true, "kinetic_energy": "Th 65%, Se 35%"}, {"frequency_cm-1": 154, "symmetry": "Eg", "relative_intensity": null, "raman_active": true, "kinetic_energy": "Se 91%"}, {"frequency_cm-1": 182, "symmetry": "A1g", "relative_intensity": null, "raman_active": true, "kinetic_energy": "Se 65%, Th 35%"}, {"frequency_cm-1": 279, "symmetry": "Eu (⊥ c)", "relative_intensity": 100, "raman_active": false, "kinetic_energy": "O 95%", "motion": "stretches Th–O"}, {"frequency_cm-1": 341, "symmetry": "B1g", "relative_intensity": null, "raman_active": true, "kinetic_energy": "O 100%", "motion": "stretches Th–O"}, {"frequency_cm-1": 422, "symmetry": "Eg", "relative_intensity": null, "raman_active": true, "kinetic_energy": "O 100%", "motion": "stretches Th–O"}, {"frequency_cm-1": 446, "symmetry": "A2u (∥ c)", "relative_intensity": 66, "raman_active": false, "kinetic_energy": "O 94%", "motion": "stretches Th–O"}]}, "structure": {"origin_choice": 2, "cell": {"a": 4.038, "c": 7.071}, "sites": [["Th", "2c", 0.25, 0.25, 0.1876], ["O", "2a", 0.75, 0.25, 0], ["Se", "2c", 0.25, 0.25, 0.6384]], "relaxed_in": "r²SCAN", "starting_structure": "a measured one from the Crystallography Open Database"}, "ground_state": {"method": "r²SCAN", "program": "dft", "energy_above_hull_meV_per_atom": 0, "magnetic_order": "none"}, "notes_on_the_results": {"notes": ["The Born charges, as means over directions and each element's atoms, are 5.88 for Th, −3.36 for O and −2.52 for Se."]}, "run_times": {"this_property": ["r²SCAN DFPT Γ-point phonons, permittivity and Born charges with their ground state (6 atoms, 192 k-points, further k-points of its own for the field's response): 34 s on 16 vCPUs (AMD EPYC)."]}}